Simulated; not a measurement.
{"formula": "Ge4SeS3", "space_group": "Pm", "property": "second-order optical susceptibility", "method": {"name": "r²SCAN perturbation theory to third order, for the electrons at low frequency with the ions held, on the structure from r²SCAN+rVV10", "program": "The DFT code, with our own scripts for the figures over directions", "known_error": "In our tests on CdTe, ZnGeP₂, GaAs and ZnO, whose gaps in r²SCAN are under 1.5 eV, the largest entries were 1.2, 1.2, 1.35 and 3.2 times those measured with infrared light (ZnO's by Zu et al., arXiv:2304.14532), and a smaller entry was far rougher."}, "notes": ["The response has local fields but no excitons, and keeps r²SCAN's own gap, which is about 0.9 eV on its k-mesh, though a mesh can miss the band edges.", "d is half of χ⁽²⁾, in Voigt's notation with x, y and z along a, b and c. Symmetry, and Kleinman's at low frequency, gives the entries that aren't listed, and all change sign in the inverted crystal.", "A powder's d is Kurtz and Perry's root mean square over orientations, which ignores phase matching. The largest d is a size, without its sign."], "caution": "Some of these results are doubtful; see the notes after them.", "values": {"powder_d_pm_per_V": 52.6, "largest_d_with_pump_and_harmonic_polarised_alike_pm_per_V": 90.9, "light_polarised_for_that_d": "at θ = 85° from z and φ = 56° from x", "d_pm_per_V": {"d12": 81.3, "d11": -23.2, "d31": 15.2, "d33": 8.69, "d13": -6.08, "d32": 5.66}, "refractive_indices_for_light_polarised": {"at θ = 1° from z and φ = 0° from x": 2.482, "at θ = 89° from z and φ = 180° from x": 3.675, "along b": 4.169}, "miller_ratio_pm_per_V": 0.036}, "structure": {"cell": {"a": 4.626, "b": 3.655, "c": 10.96, "beta": 90.07}, "sites": [["Ge", "1a", 0, 0, 0], ["Ge", "1a", 0.4955, 0, 0.3824], ["Ge", "1b", -0.0785, 0.5, 0.4843], ["Ge", "1b", 0.4126, 0.5, 0.8984], ["Se", "1a", 0.7201, 0, 0.8028], ["S", "1a", 0.2169, 0, 0.5641], ["S", "1b", 0.1998, 0.5, 0.3031], ["S", "1b", 0.6994, 0.5, 0.0768]], "relaxed_in": "r²SCAN+rVV10", "starting_structure": "a calculated one from the Open Quantum Materials Database"}, "ground_state": {"method": "r²SCAN+rVV10", "program": "dft", "energy_above_hull_meV_per_atom": 74, "magnetic_order": "none"}, "notes_on_the_results": {"notes": ["Miller's ratio is the powder's d over the cube of the mean linear susceptibility. The run bounds its own numerical error at 0.20 pm/V in an entry of d.", "A vibration at Γ is imaginary, at 26i cm⁻¹, so in r²SCAN+rVV10 the crystal would distort, unless zero-point motion or heat holds it. The values are for the structure as it stands.", "The remaining notes are on the crystal's structure and ground state.", "The crystal's relaxation moved far from the starting structure.", "At its size, the gap in r²SCAN+rVV10 is typically 20 to 40% too narrow, by our tests, and can be under half the real one."]}, "run_times": {"this_property": ["r²SCAN DFPT Raman tensors and χ⁽²⁾ with their ground state (8 atoms, 105 k-points, 560-point k-mesh for the density and further k-points of its own for the field's response): 15 min on 16 vCPUs (AMD EPYC)."]}}